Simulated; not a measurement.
{"material": "RhO₂ on GaAs(001)", "family": "metallic compounds on III–V and II–VI semiconductors", "design": {"semiconductor": "GaAs", "face": "(001)", "contact": "RhO2"}, "name": "RhO₂ on GaAs(001)", "semiconductor": "GaAs", "semiconductor_face": "(001)", "contact": "RhO2", "contact_structure": "relaxed from COD 1538934", "contact_space_group": "P4_2/mnm", "spin": "none, so any magnetic order is left out", "terminating_element": null, "segregated_element": null, "method": "Periodic cells of alternating semiconductor and contact, each with two interfaces and its own orientation of the contact, which takes the strain. The learned potential PET-MAD chose each cell's endings and arrangement. Our DFT code then relaxed all but the semiconductor's middle in r²SCAN (PAW, 480 eV). A barrier joins r²SCAN's Fermi level to the bulk's HSE06 band edges through the electrostatic potential in that middle, with spin–orbit coupling in the valence edge. It and the interface energy are means of the cell's two interfaces. The interface energy is against the bulk semiconductor and the strained contact, whose strain energy is the learned potential's, at the chemical potentials given, which are in the middle of any range that is left free, and against the pure element for any added atoms. That with no reservoir has each cell at the potentials that favour it least, of those that the two crystals allow. A relaxation has settled once its forces are under 0.12 eV/Å and the next step promises under 0.03 eV, or once they are under 0.35 eV/Å and two steps have gained under 0.03 eV.", "check_against_measurements": {"summary": "This method failed its comparison with measurements on such contacts. Against 47 published barriers of cleanly laid contacts on III–V crystals, nearly all pure metals and two on an antimony-covered face, it was 0.30 eV off (root mean square), and 0.19 eV too low on average. The difference between two contacts on one crystal was 0.22 eV off, which is worse than the 0.17 eV of predicting none, though the difference between two semiconductors under one metal did beat that. These compounds, the ordered alloys and interface energies are unchecked. So these values are this method's, and aren't known to be a real contact's.", "properties": {}}, "notes": ["arsenic's chemical potential is against its layers as r²SCAN relaxed them, which lie much further apart than in grey arsenic", "every interface is clean and at 0 K; the search lets the outer 3 to 4 Å of each crystal mix, which for a reactive metal can take up most or all of the contact, as that may be only 11 Å thick", "the search is short and can miss the lowest arrangement, and the barriers have no image lowering or band bending", "the k-mesh is shifted to leave out the zone's centre, so states at a band's very edge aren't sampled; a negative barrier means that the Fermi level lies in the band, and its size is rough", "VASP supplied the band edges' small steps from the k-mesh to the true extrema, and the spin–orbit shift"], "caution": "Some of these results are doubtful; see the notes after them.", "electron_barrier_eV": 1.2, "hole_barrier_eV": 0.03, "hse06_band_gap_eV": 1.23, "interface_energy_J_per_m2": -1.96, "interface_energy_with_no_reservoir_J_per_m2": -0.63, "values_are": "means over the cells", "cells_without_a_result": 0, "barrier_standard_error_eV": 0.14, "barrier_standard_error_is": "from the 0.14 eV by which such a contact's cells usually scatter", "chemical_potentials_against_the_elements_eV": {"Ga": -0.45, "As": -0.45, "Rh": -1.43, "O": -0.71}, "cells": [{"contact_face": "(100)", "contact_strains_percent": [-0.1, -3.2], "area_angstrom2": 80.4, "formula": "As45Ga51O87Rh36", "electron_barrier_eV": 1.2, "hole_barrier_eV": 0.03, "interface_energy_J_per_m2": -1.96, "k_mesh": [4, 4, 1], "largest_force_eV_per_angstrom": 0.159, "relaxation_settled": true, "thickest_mixed_layer_angstrom": 4.6, "contact_atoms": 123, "contact_atoms_over_3.6_angstrom_from_the_semiconductors": 60, "structure_from_the_learned_potential": {"lattice_angstrom": [[4.01, 8.019, 0.0], [-8.019, 4.01, 0.0], [1.484, -1.72, 43.017]], "species": ["O", "O", "O", "O", "O", "O", "O", "O", "O", "O", "O", "O", "Rh", "Rh", "Rh", "Rh", "Rh", "Rh", "Ga", "Ga", "O", "Ga", "O", "O", "O", "O", "Ga", "O", "O", "O", "O", "O", "O", "O", "Ga", "Ga", "As", "As", "As", "As", "As", "O", "Ga", "Ga", "Ga", "Ga", "Ga", "As", "As", "As", "As", "As", "Ga", "Ga", "Ga", "Ga", "Ga", "As", "As", "As", "As", "As", "Ga", "Ga", "Ga", "Ga", "Ga", "As", "As", "As", "As", "As", "Ga", "Ga", "Ga", "Ga", "Ga", "As", "As", "As", "As", "As", "Ga", "Ga", "Ga", "Ga", "Ga", "As", "As", "As", "As", "As", "Ga", "Ga", "Ga", "Ga", "Ga", "As", "As", "As", "As", "As", "Ga", "Ga", "Ga", "Ga", "Ga", "As", "As", "As", "As", "As", "Ga", "Ga", "Ga", "Ga", "Ga", "O", "As", "As", "As", "As", "O", "As", "Ga", "Ga", "Ga", "Ga", "O", "O", "O", "O", "O", "O", "Ga", "O", "O", "O", "O", "O", "O", "Rh", "Rh", "Rh", "Rh", "Rh", "Rh", "O", "O", "O", "O", "O", "O", "O", "O", "O", "O", "O", "O", "Rh", "Rh", "Rh", "Rh", "Rh", "Rh", "O", "O", "O", "O", "O", "O", "O", "O", "O", "O", "O", "O", "Rh", "Rh", "Rh", "Rh", "Rh", "Rh", "O", "O", "O", "O", "O", "O", "O", "O", "O", "O", "O", "O", "Rh", "Rh", "Rh", "Rh", "Rh", "Rh", "O", "O", "O", "O", "O", "O", "O", "O", "O", "O", "O", "O", "Rh", "Rh", "Rh", "Rh", "Rh", "Rh"], "cartesian_positions_angstrom": [[-5.875, 7.084, -17.221], [-0.469, 4.488, -17.193], [-3.154, 5.792, -17.202], [1.508, 8.433, -17.089], [-1.288, 9.662, -16.908], [-3.835, 10.968, -16.805], [-3.596, 8.357, -16.557], [-5.45, 4.549, -16.463], [-0.118, 1.856, -16.432], [1.842, 5.808, -16.333], [-0.792, 7.17, -16.292], [-2.712, 3.292, -16.299], [-1.867, 1.574, -15.636], [-4.592, 3.018, -15.654], [-5.379, 8.046, -15.658], [-2.711, 6.822, -15.628], [-7.165, 4.414, -15.598], [0.011, 5.464, -15.57], [-3.054, 9.562, -15.276], [2.286, 6.676, -14.653], [0.375, 9.583, -14.645], [-0.452, 8.02, -14.574], [0.958, 3.965, -14.609], [3.145, 8.215, -14.595], [-4.374, 6.766, -14.57], [-2.252, 10.973, -14.559], [-2.385, 3.967, -14.468], [-1.672, 5.569, -14.486], [-4.643, 9.271, -14.207], [-2.235, 8.186, -14.106], [-4.127, 4.127, -14.003], [0.615, 6.679, -13.966], [-1.379, 2.595, -13.947], [-6.496, 5.348, -13.813], [0.369, 2.735, -13.381], [-3.824, 7.991, -12.839], [-5.446, 4.26, -12.806], [-3.782, 10.104, -11.442], [-4.097, 5.998, -11.402], [0.022, 5.277, -11.327], [-0.08, 2.828, -11.012], [-4.073, 2.084, -10.682], [2.159, 5.863, -10.05], [-1.773, 9.984, -9.996], [-1.96, 5.869, -9.934], [-2.442, 2.078, -9.883], [-5.977, 6.19, -9.816], [1.99, 7.974, -8.668], [-6.022, 4.04, -8.566], [-1.948, 7.954, -8.562], [-2.111, 3.991, -8.38], [-5.939, 8.094, -8.345], [-0.024, 0.014, -7.202], [0.037, 7.968, -7.156], [-3.906, 8.029, -7.056], [-0.015, 3.997, -7.058], [-4.111, 4.028, -7.029], [-4.02, 1.966, -5.68], [-4.007, 6.029, -5.627], [-3.994, 10.064, -5.681], [-0.007, 1.971, -5.675], [0.002, 6.013, -5.656], [2.005, 6.015, -4.253], [-2.005, 2.005, -4.253], [-2.005, 6.015, -4.253], [-2.005, 10.024, -4.253], [-6.015, 6.015, -4.253], [2.005, 8.019, -2.835], [-2.005, 4.01, -2.835], [-2.005, 8.019, -2.835], [-6.015, 4.01, -2.835], [2.005, 4.01, -2.835], [-4.01, 8.019, -1.418], [4.01, 8.019, -1.418], [0.0, 4.01, -1.418], [0.0, 8.019, -1.418], [-4.01, 4.01, -1.418], [-4.01, 10.024, 0.0], [0.0, 2.005, 0.0], [0.0, 6.015, 0.0], [-4.01, 2.005, 0.0], [-4.01, 6.015, 0.0], [-2.005, 6.015, 1.418], [-2.005, 10.024, 1.418], [-6.015, 6.015, 1.418], [2.005, 6.015, 1.418], [-2.005, 2.005, 1.418], [-2.005, 8.019, 2.835], [-6.015, 4.01, 2.835], [2.005, 4.01, 2.835], [2.005, 8.019, 2.835], [-2.005, 4.01, 2.835], [0.0, 4.01, 4.253], [0.0, 8.019, 4.253], [-4.01, 4.01, 4.253], [-4.01, 8.019, 4.253], [0.0, 0.0, 4.253], [0.049, 6.002, 5.663], [-4.089, 2.018, 5.629], [-4.013, 6.024, 5.662], [-3.992, 10.024, 5.682], [0.021, 1.992, 5.692], [-2.088, 1.972, 6.986], [-1.974, 6.012, 7.034], [2.052, 5.998, 7.134], [-2.026, 10.137, 7.17], [-5.965, 5.994, 7.176], [-2.143, 3.969, 8.37], [-1.91, 8.032, 8.43], [1.963, 8.039, 8.466], [1.971, 3.995, 8.597], [-6.079, 4.069, 8.721], [-3.884, 7.892, 9.797], [-0.228, 3.531, 9.804], [-0.207, 0.98, 9.891], [-0.018, 8.039, 10.025], [-3.988, 3.826, 10.081], [-3.747, 9.339, 10.916], [2.878, 6.398, 11.056], [-3.359, 5.964, 11.263], [-0.86, 5.688, 11.28], [-3.109, 1.853, 11.329], [3.72, 7.936, 11.402], [0.724, 2.098, 13.303], [2.653, 6.246, 13.439], [-1.018, 5.074, 13.676], [0.78, 9.168, 13.687], [-3.855, 6.332, 13.705], [-0.184, 3.458, 14.07], [-5.68, 6.332, 14.098], [-2.812, 4.869, 14.124], [-0.986, 8.86, 14.142], [1.631, 7.603, 14.151], [-3.691, 10.23, 14.203], [-1.974, 10.282, 14.691], [0.205, 1.075, 14.685], [-5.142, 3.819, 14.792], [2.069, 5.054, 14.81], [-3.29, 7.6, 14.892], [-2.553, 2.308, 14.942], [-0.556, 6.204, 15.012], [-1.487, 7.758, 15.8], [-3.408, 3.875, 15.802], [-4.22, 9.131, 15.818], [-6.095, 5.247, 15.835], [-0.781, 2.502, 15.834], [1.186, 6.529, 15.848], [-2.309, 9.49, 16.452], [-4.302, 5.462, 16.564], [2.985, 6.738, 16.578], [-1.644, 4.072, 16.592], [0.282, 8.09, 16.584], [0.99, 2.752, 16.609], [-6.677, 4.083, 17.28], [-4.009, 2.77, 17.294], [-1.345, 1.396, 17.305], [-4.704, 8.061, 17.343], [-2.016, 6.746, 17.348], [0.676, 5.417, 17.351], [-1.115, 5.182, 18.124], [0.872, 9.205, 18.089], [-3.794, 6.519, 18.128], [-1.772, 10.566, 18.114], [1.548, 3.838, 18.127], [3.558, 7.852, 18.082], [-2.909, 4.946, 18.9], [-0.915, 8.971, 18.879], [-5.588, 6.27, 18.904], [-3.572, 10.289, 18.873], [-0.238, 3.611, 18.913], [1.768, 7.63, 18.881], [-0.566, 6.302, 19.637], [-2.576, 2.275, 19.625], [-3.243, 7.63, 19.647], [-5.255, 3.605, 19.652], [2.11, 4.961, 19.636], [0.097, 0.937, 19.621], [-1.45, 7.874, 20.414], [-3.459, 3.842, 20.417], [-4.121, 9.207, 20.416], [-6.142, 5.178, 20.425], [1.226, 6.535, 20.416], [-0.79, 2.501, 20.421], [-1.674, 4.075, 21.196], [0.335, 8.101, 21.205], [-4.351, 5.41, 21.201], [-2.34, 9.436, 21.208], [0.999, 2.745, 21.204], [3.008, 6.76, 21.211], [-2.003, 6.767, 21.933], [-4.008, 2.748, 21.94], [-4.676, 8.099, 21.932], [-6.698, 4.077, 21.948], [0.673, 5.428, 21.931], [-1.34, 1.394, 21.942], [-1.116, 5.191, 22.708], [0.892, 9.198, 22.737], [-3.797, 6.526, 22.71], [-1.79, 10.537, 22.733], [1.565, 3.864, 22.725], [3.55, 7.85, 22.751], [-2.903, 4.961, 23.491], [-0.88, 9.008, 23.536], [-5.588, 6.291, 23.498], [-3.562, 10.306, 23.553], [-0.23, 3.616, 23.478], [1.758, 7.627, 23.538], [-0.556, 6.285, 24.23], [-2.557, 2.265, 24.258], [-3.255, 7.642, 24.223], [-5.254, 3.615, 24.239], [2.118, 4.963, 24.27], [0.078, 0.94, 24.262], [-1.464, 7.848, 24.943], [-3.453, 3.849, 25.004], [-4.122, 9.196, 25.066], [-6.147, 5.186, 25.022], [1.222, 6.53, 25.063], [-0.754, 2.556, 25.01]]}, "structure_relaxed_in_r2scan": {"lattice_angstrom": [[4.01, 8.019, 0.0], [-8.019, 4.01, 0.0], [1.485, -1.673, 42.961]], "species": ["O", "O", "O", "O", "O", "O", "O", "O", "O", "O", "O", "O", "Rh", "Rh", "Rh", "Rh", "Rh", "Rh", "Ga", "Ga", "O", "Ga", "O", "O", "O", "O", "Ga", "O", "O", "O", "O", "O", "O", "O", "Ga", "Ga", "As", "As", "As", "As", "As", "O", "Ga", "Ga", "Ga", "Ga", "Ga", "As", "As", "As", "As", "As", "Ga", "Ga", "Ga", "Ga", "Ga", "As", "As", "As", "As", "As", "Ga", "Ga", "Ga", "Ga", "Ga", "As", "As", "As", "As", "As", "Ga", "Ga", "Ga", "Ga", "Ga", "As", "As", "As", "As", "As", "Ga", "Ga", "Ga", "Ga", "Ga", "As", "As", "As", "As", "As", "Ga", "Ga", "Ga", "Ga", "Ga", "As", "As", "As", "As", "As", "Ga", "Ga", "Ga", "Ga", "Ga", "As", "As", "As", "As", "As", "Ga", "Ga", "Ga", "Ga", "Ga", "O", "As", "As", "As", "As", "O", "As", "Ga", "Ga", "Ga", "Ga", "O", "O", "O", "O", "O", "O", "Ga", "O", "O", "O", "O", "O", "O", "Rh", "Rh", "Rh", "Rh", "Rh", "Rh", "O", "O", "O", "O", "O", "O", "O", "O", "O", "O", "O", "O", "Rh", "Rh", "Rh", "Rh", "Rh", "Rh", "O", "O", "O", "O", "O", "O", "O", "O", "O", "O", "O", "O", "Rh", "Rh", "Rh", "Rh", "Rh", "Rh", "O", "O", "O", "O", "O", "O", "O", "O", "O", "O", "O", "O", "Rh", "Rh", "Rh", "Rh", "Rh", "Rh", "O", "O", "O", "O", "O", "O", "O", "O", "O", "O", "O", "O", "Rh", "Rh", "Rh", "Rh", "Rh", "Rh"], "cartesian_positions_angstrom": [[-5.919, 6.974, -17.175], [-0.522, 4.377, -17.165], [-3.199, 5.689, -17.169], [1.469, 8.362, -17.097], [-1.283, 9.622, -16.958], [-3.87, 10.917, -16.828], [-3.612, 8.306, -16.597], [-5.512, 4.431, -16.574], [-0.175, 1.723, -16.558], [1.814, 5.751, -16.379], [-0.807, 7.117, -16.338], [-2.75, 3.22, -16.348], [-1.89, 1.522, -15.682], [-4.624, 2.962, -15.686], [-5.398, 8.004, -15.676], [-2.72, 6.779, -15.658], [-7.195, 4.36, -15.633], [-0.011, 5.413, -15.608], [-3.095, 9.507, -15.296], [2.262, 6.622, -14.688], [0.358, 9.542, -14.658], [-0.467, 7.977, -14.604], [0.928, 3.898, -14.665], [3.119, 8.165, -14.622], [-4.392, 6.7, -14.592], [-2.286, 10.924, -14.598], [-2.423, 3.907, -14.486], [-1.701, 5.504, -14.53], [-4.666, 9.233, -14.204], [-2.247, 8.144, -14.134], [-4.167, 4.085, -14.027], [0.59, 6.627, -14.019], [-1.38, 2.55, -14.011], [-6.516, 5.315, -13.844], [0.352, 2.703, -13.395], [-3.858, 7.833, -12.968], [-5.472, 4.242, -12.828], [-3.775, 9.769, -11.304], [-4.117, 5.97, -11.379], [0.024, 5.308, -11.342], [-0.104, 2.84, -11.04], [-4.042, 2.101, -10.675], [2.08, 5.87, -9.998], [-1.71, 10.016, -9.948], [-1.92, 5.869, -9.92], [-2.399, 2.102, -9.89], [-6.034, 6.168, -9.827], [2.002, 7.99, -8.664], [-6.028, 4.041, -8.553], [-1.962, 7.952, -8.56], [-2.101, 4.0, -8.372], [-5.944, 8.061, -8.345], [-0.031, 0.003, -7.176], [0.048, 7.974, -7.148], [-3.909, 8.031, -7.049], [-0.015, 4.004, -7.052], [-4.105, 4.032, -7.027], [-4.021, 1.972, -5.686], [-4.008, 6.03, -5.633], [-3.997, 10.059, -5.68], [-0.005, 1.974, -5.681], [0.0, 6.017, -5.661], [2.005, 6.015, -4.253], [-2.005, 2.005, -4.253], [-2.005, 6.015, -4.253], [-2.005, 10.024, -4.253], [-6.015, 6.015, -4.253], [2.005, 8.019, -2.835], [-2.005, 4.01, -2.835], [-2.005, 8.019, -2.835], [-6.015, 4.01, -2.835], [2.005, 4.01, -2.835], [-4.01, 8.019, -1.418], [4.01, 8.019, -1.418], [0.0, 4.01, -1.418], [0.0, 8.019, -1.418], [-4.01, 4.01, -1.418], [-4.01, 10.024, 0.0], [0.0, 2.005, 0.0], [0.0, 6.015, 0.0], [-4.01, 2.005, 0.0], [-4.01, 6.015, 0.0], [-2.005, 6.015, 1.418], [-2.005, 10.024, 1.418], [-6.015, 6.015, 1.418], [2.005, 6.015, 1.418], [-2.005, 2.005, 1.418], [-2.005, 8.019, 2.835], [-6.015, 4.01, 2.835], [2.005, 4.01, 2.835], [2.005, 8.019, 2.835], [-2.005, 4.01, 2.835], [0.0, 4.01, 4.253], [0.0, 8.019, 4.253], [-4.01, 4.01, 4.253], [-4.01, 8.019, 4.253], [0.0, 0.0, 4.253], [0.052, 6.003, 5.664], [-4.073, 2.012, 5.641], [-4.012, 6.024, 5.661], [-3.988, 10.027, 5.676], [0.019, 1.988, 5.698], [-2.075, 1.952, 7.009], [-1.974, 6.003, 7.021], [2.056, 6.0, 7.116], [-2.02, 10.146, 7.151], [-5.967, 5.988, 7.16], [-2.133, 3.963, 8.368], [-1.912, 8.036, 8.393], [1.976, 7.994, 8.524], [1.973, 4.009, 8.575], [-6.084, 4.073, 8.708], [-3.878, 7.903, 9.754], [-0.203, 3.602, 9.807], [-0.153, 1.062, 9.94], [-0.057, 8.011, 10.009], [-3.982, 3.844, 10.058], [-3.714, 9.389, 10.847], [2.953, 6.463, 11.02], [-3.345, 5.987, 11.226], [-0.846, 5.72, 11.27], [-3.141, 1.841, 11.29], [3.795, 7.96, 11.439], [0.751, 2.196, 13.272], [2.668, 6.329, 13.417], [-1.031, 5.106, 13.646], [0.785, 9.206, 13.648], [-3.849, 6.372, 13.645], [-0.156, 3.519, 14.085], [-5.669, 6.391, 14.096], [-2.809, 4.936, 14.154], [-0.972, 8.903, 14.139], [1.659, 7.666, 14.156], [-3.692, 10.287, 14.196], [-1.968, 10.322, 14.664], [0.22, 1.141, 14.629], [-5.136, 3.862, 14.747], [2.063, 5.088, 14.765], [-3.285, 7.644, 14.841], [-2.539, 2.364, 14.894], [-0.551, 6.248, 14.97], [-1.496, 7.784, 15.769], [-3.416, 3.894, 15.785], [-4.23, 9.157, 15.773], [-6.099, 5.269, 15.803], [-0.787, 2.524, 15.808], [1.182, 6.546, 15.807], [-2.331, 9.497, 16.428], [-4.346, 5.401, 16.631], [2.949, 6.698, 16.611], [-1.689, 4.02, 16.658], [0.24, 8.039, 16.629], [0.955, 2.714, 16.648], [-6.715, 4.037, 17.169], [-4.056, 2.717, 17.196], [-1.391, 1.338, 17.187], [-4.736, 8.023, 17.24], [-2.061, 6.696, 17.247], [0.64, 5.371, 17.247], [-1.12, 5.206, 18.09], [0.864, 9.221, 18.047], [-3.799, 6.542, 18.096], [-1.782, 10.584, 18.071], [1.544, 3.864, 18.091], [3.552, 7.873, 18.036], [-2.87, 5.053, 18.948], [-0.879, 9.071, 18.918], [-5.549, 6.381, 18.949], [-3.538, 10.393, 18.906], [-0.198, 3.722, 18.958], [1.801, 7.727, 18.913], [-0.533, 6.4, 19.501], [-2.54, 2.374, 19.49], [-3.21, 7.728, 19.508], [-5.22, 3.71, 19.522], [2.143, 5.057, 19.501], [0.13, 1.037, 19.484], [-1.461, 7.886, 20.359], [-3.468, 3.86, 20.365], [-4.133, 9.219, 20.359], [-6.149, 5.197, 20.37], [1.216, 6.548, 20.359], [-0.8, 2.516, 20.366], [-1.729, 4.004, 21.232], [0.283, 8.031, 21.227], [-4.399, 5.343, 21.237], [-2.391, 9.364, 21.226], [0.945, 2.669, 21.24], [2.957, 6.688, 21.232], [-2.054, 6.696, 21.785], [-4.06, 2.673, 21.785], [-4.729, 8.024, 21.78], [-6.749, 4.008, 21.793], [0.621, 5.351, 21.775], [-1.391, 1.321, 21.788], [-1.125, 5.204, 22.639], [0.881, 9.21, 22.66], [-3.804, 6.54, 22.649], [-1.8, 10.549, 22.65], [1.553, 3.871, 22.652], [3.542, 7.865, 22.674], [-2.875, 5.047, 23.502], [-0.851, 9.098, 23.537], [-5.554, 6.379, 23.51], [-3.53, 10.398, 23.551], [-0.201, 3.711, 23.485], [1.792, 7.723, 23.54], [-0.527, 6.374, 24.07], [-2.524, 2.372, 24.083], [-3.23, 7.732, 24.073], [-5.219, 3.716, 24.063], [2.142, 5.047, 24.097], [0.116, 1.042, 24.09], [-1.467, 7.877, 24.872], [-3.465, 3.86, 24.919], [-4.137, 9.208, 24.98], [-6.158, 5.195, 24.935], [1.21, 6.539, 24.973], [-0.772, 2.559, 24.925]]}}], "notes_on_the_results": {"notes": ["at hole barriers under 0.05 eV the Fermi level is inside r²SCAN's own valence band, whose holes may hold the barrier up", "in its cell the two crystals have mixed, so the interface isn't abrupt: the barrier there is that of the mixed layer found, and not of the contact's own crystal and face, and the interface energy includes the heat of that reaction, as far as this thin cell and short search let it go", "the search could add or remove atoms at the chemical potentials given, as if from a reservoir, and the interface energy includes what that gained; had the two crystals been their only source, with pure elements left over, the same cells would give −0.63 J/m², or less if those elements reacted in turn", "the calculated gap is 0.2 to 0.4 eV narrower than the measured one"]}, "run_times": ["structure search with the learned potential PET-MAD, 3 runs (202 to 219 atoms): 708 to 784 s each on 16 vCPUs (Intel Xeon).", "r²SCAN relaxation in our DFT code (219 atoms): 1,412 s on 16 vCPUs (Intel Xeon).", "r²SCAN single point in our DFT code (219 atoms): 728 s on 60 vCPUs (AMD EPYC)."]}